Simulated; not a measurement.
{"formula": "BiScO3", "space_group": "C2/c", "property": "point defect", "of": {"defect": "Sc on Bi's site"}, "method": {"name": "r²SCAN supercell at one k-point, searched from several starting structures in PBEsol, relaxed in VASP, given its energies by single points in our DFT code, corrected for its size, and set against HSE06's band edges", "program": "VASP 6.6.1 for the supercells' structures, with our DFT code for their energies, our DFT code for the band edges and the permittivity, and pydefect 0.10.1 for the correction", "known_error": "This sort of defect wasn't checked systematically, but donors' levels deeper than 0.1 eV were 0.4 eV from measured ones on average, and anion vacancies' 0.6 eV; formation energies were 0.5 eV off for Schottky and Frenkel pairs, nearly all in halides, and a like calculation of neutral oxygen vacancies was 0.8 eV off. All those tests but the oxygen vacancies' had VASP's energies for the supercells, and not our DFT code's. The cells weren't relaxed again in our DFT code, which would usually change the energies only slightly."}, "notes": ["O₂ is taken as no richer than at 1000 K and 1 bar, and all else is at 0 K.", "The remaining notes are on the crystal's structure and ground state.", "With spin–orbit coupling a gap in r²SCAN is usually too narrow, so it needn't be nearer the real one than the gap without."], "caution": "Some of these results are doubtful; see the notes after them.", "values": {"host_band_gap_eV": 3.89, "stable_charges": [0, -2], "further_charges_may_be_stable": true, "transition_levels": [{"charges": "0/-2", "above_valence_band_eV": 3.56, "below_conduction_band_eV": 0.33}], "formation_energy_with_fermi_level_at_valence_band_top_eV": {"0": 1.31, "-1": 5.05, "-2": 8.44}, "formation_energy_with_fermi_level_in_mid_gap_eV": 1.31, "growth_for_these_energies": {"favours_the_defect": "most", "chemical_potentials_from_elements_at_0_K_eV": {"Sc": -6.43, "Bi": 0.0}, "in_equilibrium_with": ["the phases into which the crystal would decompose, in its place", "solid Sc₂O₃ from the Materials Project"]}}, "structure": {"cell": {"a": 9.889, "b": 5.834, "c": 10.063, "beta": 108.47}, "sites": [["Bi", "8f", 0.1354, 0.1826, 0.6337], ["Sc", "4c", 0.25, 0.25, 0], ["Sc", "4e", 0, 0.2479, 0.25], ["O", "8f", 0.0809, 0.182, 0.082], ["O", "8f", 0.1474, 0.0317, 0.8344], ["O", "8f", 0.1602, 0.4642, 0.3673]], "relaxed_in": "r²SCAN", "starting_structure": "a calculated one from the Materials Project"}, "ground_state": {"method": "r²SCAN", "program": "our DFT code", "energy_above_hull_meV_per_atom": 25, "magnetic_order": "none"}, "notes_on_the_results": {"notes": ["Charges from +2 to −2 were calculated, in a supercell of 60 atoms whose images lie 9.9 Å apart. There, at one mean-value k-point, away from Γ, VASP relaxed 17 defect structures with PBEsol, and then, with r²SCAN, the best at each charge that the defect held. A relaxation stops, often at its first step in the second functional, once it is predicted to gain under 4 meV more in the first or 8 meV in the second, and that gain is counted. One that runs out of steps may have up to 50 meV left. The size correction (after Kumagai and Oba) uses a static permittivity of 22 to 55 by axis. Of two sites it is on the one that is lowest at a charge of 0, by 0.00 eV in PBEsol. Its other charges were started only there, and on another site its levels may differ.", "Aligned by the mean electrostatic potential, HSE06's valence-band top lies 0.48 eV below r²SCAN's, and its conduction-band bottom 0.19 eV above r²SCAN's, whose gap is 3.21 eV with the supercell's settings. These values leave out spin–orbit coupling, which narrows the ground state's gap by 0.28 eV. Unless it is said below, a deep level stays put while those edges move, so its depth changes by that edge's shift.", "The formation energies and levels are from single points in our DFT code with r²SCAN, at the same k-point, on the structures that VASP relaxed: the perfect cell's and the defect's at charges of +2, +1, 0, −1 and −2, and also as the trapped hole distorts it. The elements' energies are our DFT code's too, as the chemical potentials are. The structures, the spins, the orbitals that decide which states count and the relaxation that follows a capture are VASP's. So are r²SCAN's own gap and band edges above, and the energy by which the perfect crystal traps a carrier, which therefore compares only roughly with the energies here.", "The level (0/−2) takes more than one electron at once (negative U), and there the charge −1 lies 0.18 eV higher. It isn't clear whether one of its orbitals shifts with a band edge from r²SCAN to HSE06, which leaves its donor level (between 3.13 and 3.50 eV below the conduction-band bottom) unsettled.", "At a charge of 0, it has 5 O at 2.01 to 2.36 Å, where Bi had 4 O at 2.17 to 2.52 Å. At a charge of +2, it has 5 O at 2.04 to 2.34 Å, where Bi had 4 O at 2.17 to 2.52 Å. At a charge of −2, it has 6 O at 2.08 to 2.29 Å, where Bi had 4 O at 2.17 to 2.52 Å, and lies 0.5 Å off the site, and one O atom has moved 1.1 Å towards the defect's site.", "These energies put the crystal 25 meV per atom above its competing phases of other formulas, which is within the functional's error, so it is taken as level with them, which narrows the chemical potentials' range or fixes them.", "At a charge of +2 the defect can capture an electron from the conduction-band bottom, which frees 3.02 eV. Its luminescence isn't settled, since its level (+2/+1) turns on whether one of its orbitals moves with a band edge, which is in doubt, so these numbers are only for information. The atoms then move, by 6.4 amu^½ Å in mass-weighted distance, and give 1.14 eV to phonons, so the emission peaks at 1.88 eV. Of that relaxation, 0.18 eV is the correction for the cell's size, mostly for the ions' polarisation beyond it. The motion and its forces are only those within the cell. By the forces that set off that motion, the phonons' mean energy is 57 meV, and so the Huang–Rhys factor is 20. That makes the band 0.60 eV wide at half its height in the cold, and 0.67 eV at 300 K. The two states' parabolas cross 0.78 eV up, which is the classical barrier to capture without light. Any error in HSE06's gap passes into these energies. This capture is at the level (+2/+1), 0.87 eV above the valence-band top and 3.02 eV below the conduction-band bottom. That isn't among the levels above, since the state at a charge of +1 misses being stable by 0.11 eV where it comes nearest. In that state, with one unpaired electron and 74% of the atoms' spin on three O and one Bi, it has 5 O at 2.03 to 2.34 Å, where Bi had 4 O at 2.17 to 2.52 Å.", "At a charge of −2 at least one starting structure didn't settle, or rearranged the whole cell, and is left out. Where Sc has a partly filled d or f shell, its levels are less sure, since r²SCAN misplaces such a shell.", "At a charge of +2, but for the move of the valence-band top to HSE06's, holes are bound hardly more deeply than in the perfect crystal, if at all, and may lie on the host. So that charge isn't counted. Whether a charge more positive than 0 is stable isn't known, since that turns on an energy that this method can't give.", "These numbers aren't settled, and are only for information. With the Fermi level at the valence-band top, the formation energy came out at −0.20 eV at a charge of +2 and 0.67 eV at +1. Counted from the valence-band top, the runs put the level (+2/0) at 0.76 eV.", "By this method, but for the move of the conduction-band bottom to HSE06's, the last electron at a charge of −2 is bound hardly more deeply, if at all, than one that traps itself in the perfect crystal, which gains perhaps 0.20 eV with its self-interaction avoided. So it may belong or pass to the host, and that charge may not be stable. An electron that might trap itself beside it wasn't sought. Places off the site weren't searched at a charge of 0, and so small an ion may lie lower at one. This Sc has no valence electron left to give once the defect's charge is 0, so at +2 the further holes are on the host's atoms, some of which may have formed a new bond. Only the nearest neighbours are listed, so longer bonds may be left out. In such a compound of Bi, HSE06's gap may be too wide as well as too narrow, and the levels' depths err with it. The edges' error also passes into the formation energies of charged states, and of those with a shallow or localised carrier.", "The remaining notes are on the crystal's structure and ground state.", "The crystal's relaxation began in space group Cc with 20 atoms in the primitive cell, and ended within 0.03 Å of the higher symmetry of space group C2/c.", "Without spin–orbit coupling, a wide gap in r²SCAN of an oxide of Bi is typically within about 10% of the measured edge of absorption."]}, "run_times": {"this_property": ["Our DFT code, r²SCAN single point, 8 runs: from 11 s (20 atoms, 32 k-points) to 59 s (60 atoms, 1 k-point, spin-polarised, charged cell) on 4 vCPUs, summing to 4.6 min.", "Our DFT code, r²SCAN single point (20 atoms, 192 k-points): 18 s on 16 vCPUs (AMD EPYC).", "Our DFT code, HSE06 single point with band energies (20 atoms, 24 k-points, bands at 1 k-point): 76 s on 16 vCPUs (AMD EPYC).", "Our DFT code, r²SCAN single point with band energies, 2 runs (20 atoms, 64 k-points): 17 s (bands at 4 k-points) and 50 s (bands at 13 k-points) on 4 vCPUs.", "Our DFT code, r²SCAN DFPT Γ-point phonons, permittivity and Born charges with their ground state (20 atoms, 32 k-points, further k-points of its own for the field's response): 2.5 min on 4 vCPUs (AMD EPYC 9R45).", "Our DFT code, r²SCAN DFPT Γ-point phonons with their ground state (20 atoms, 147 k-points): 7 s on one H100 GPU.", "pydefect, finite-size charge corrections, 29 runs: 2 to 4 s each on 4 vCPUs, summing to 73 s.", "Its runs, timed or not, include those on the perfect crystal, and any on an element, but not those behind its hull of competing phases."]}}